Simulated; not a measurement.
{"formula": "MgMnP2O7", "space_group": "P-1", "property": "orbital make-up of the electronic states", "method": {"name": "r²SCAN+U (U = 1.7 eV on Mn), with Löwdin's projections of the states", "program": "our DFT code", "known_error": "In our tests on eleven compounds of Cr to Ni, VASP's U, which acts on other orbitals than our DFT code's, gave the d states 1 to 9 points more of the valence edge, in one made the lowest empty state another band's, and moved the d states' centre up by up to 0.4 eV and the anion's p down by up to 0.6 in the five where those were compared, while another choice of orbitals often changes a share by 10 to 60% of itself."}, "notes": ["Our DFT code projects the states on free atoms' orbitals, made orthogonal by Löwdin's method, and our own script averages over energy, so counts and shares are approximate.", "A shell's centre is the mean energy of the middle 80% of its filled states, over all its element's atoms, and its marks are the means around their 10% and 90% points. Its count includes its share of the bonds, so a formally empty shell has one too.", "What a shell has below the lowest energy that is counted, as in the 2s bands of N, O and F, is left out, so its count can be short.", "Energies are from the valence-band top, and states are counted down to −12 eV. A shell may have gaps between its marks, so its centre is a mean and needn't be a level. Weight in a distant band can pull a mark far out, and the centre too.", "The U lowers the filled states of the shell that it acts on and raises the empty ones, so these figures depend on its size.", "The shares of the highest filled and the lowest empty state are means over any states that are degenerate with them. Those within 0.3 eV can differ, since a flatter band nearby can outweigh that state.", "The remaining notes are on the crystal's structure and ground state.", "In our tests on oxides of divalent Mn or Ni, the gap in r²SCAN with a U was mostly too narrow, by up to 1.8 eV.", "r²SCAN+U can choose the wrong magnetic order, or give one to a crystal that really has none."], "caution": "Some of these results are doubtful; see the notes after them.", "values": {"filled_shells": {"Mn 3d": {"electrons_per_atom": 5.1, "centre_eV": -2.28, "lower_mark_eV": -4.9, "upper_mark_eV": -0.5}, "P 3p": {"electrons_per_atom": 1.1, "centre_eV": -6.55, "lower_mark_eV": -9.9, "upper_mark_eV": -3.7}, "O 2p": {"electrons_per_atom": 5.1, "centre_eV": -4.23, "lower_mark_eV": -7.7, "upper_mark_eV": -1.8}}, "shares_within_0.3_eV_of_the_valence_band_top_percent": {"Mn 3d": 56, "O 2p": 37, "P 3p": 1, "the rest": 5}, "shares_within_0.3_eV_of_the_conduction_band_bottom_percent": {"Mn 3d": 7, "O 2p": 3, "P 3p": 1, "the rest": 89}, "shares_of_the_highest_filled_state_percent": {"Mn 3d": 55, "O 2p": 39, "P 3p": 1, "the rest": 5}, "shares_of_the_lowest_empty_state_percent": {"Mn 3d": 5, "O 2p": 1, "P 3p": 1, "the rest": 93}}, "structure": {"cell": {"a": 6.266, "b": 6.639, "c": 6.914, "alpha": 78.69, "beta": 63.72, "gamma": 80.48}, "sites": [["Mg", "2i", 0.2, 0.16, 0.3731], ["Mn", "2i", 0.3919, 0.3124, 0.723], ["P", "2i", 0.1413, 0.6336, 0.1965], ["P", "2i", 0.2617, 0.8255, 0.7443], ["O", "2i", 0.0866, 0.7574, 0.9916], ["O", "2i", 0.0961, 0.927, 0.6386], ["O", "2i", 0.1097, 0.3405, 0.6188], ["O", "2i", 0.2221, 0.4129, 0.1513], ["O", "2i", 0.3162, 0.7509, 0.2134], ["O", "2i", 0.4054, 0.6353, 0.6445], ["O", "2i", 0.4355, 0.9689, 0.7343]], "relaxed_in": "r²SCAN+U (U = 1.7 eV on Mn)", "starting_structure": "a calculated one from the Materials Project"}, "ground_state": {"method": "r²SCAN+U", "program": "our DFT code", "energy_above_hull_meV_per_atom": 40, "magnetic_order": "antiferromagnetic"}, "notes_on_the_results": {"notes": ["The rest of the states lies in shells that aren't named, such as most elements' outer s, or in no orbital, as between the atoms. At the conduction-band bottom it is so large that the named shells are a poor description. Most metals' empty p shells aren't projected on, so their neighbours' counts and shares take in part of that weight.", "The remaining notes are on the crystal's structure and ground state.", "The crystal lies 40 meV per atom above another structure of this formula, one from the Materials Project in space group C2."]}, "run_times": {"this_property": ["Our DFT code, r²SCAN+U single point with density of states (44 atoms, 36 k-points, 441-point k-mesh for the density of states, spin-polarised): 2.4 min on 16 vCPUs (AMD EPYC)."]}}